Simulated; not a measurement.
{"formula": "Cs5IO6", "space_group": "C2/m", "property": "effective masses", "method": {"name": "r²SCAN without spin–orbit coupling or phonons, as the bare bands' conductivity masses, averaged over each edge's carriers at 300 K", "program": "The DFT code and BoltzTraP2 26.3.1", "known_error": "We have no test on bands as narrow as its holes', whose masses depend strongly on the functional, and whose real carriers often hop as small polarons, while in our tests the electrons' masses of 12 semiconductors were 8% off HSE06's."}, "notes": ["A carrier's mass is the harmonic mean over directions.", "The distance to the next band is the least at one k-point, among the states within 0.1 eV of the edge.", "Coordinates of k are in the reciprocal axes of the conventional cell.", "The remaining notes are on the crystal's structure and ground state.", "The gap in r²SCAN is typically 20 to 30% too narrow, by our tests."], "structure": {"cell": {"a": 7.077, "b": 12.231, "c": 6.756, "beta": 109.88}, "sites": [["Cs", "2a", 0, 0, 0], ["Cs", "4g", 0, 0.3348, 0], ["Cs", "4h", 0, 0.1671, 0.5], ["I", "2d", 0, 0.5, 0.5], ["O", "4i", 0.3399, 0, 0.6794], ["O", "8j", 0.1684, 0.3897, 0.6724]], "relaxed_in": "r²SCAN", "starting_structure": "a calculated one, made by putting other elements into a structure from the Materials Project or the Crystallography Open Database and relaxing it with the learned potential PET-OMat"}, "values": {"electron_mass_mₑ": 0.48, "electron_masses_by_direction_mₑ": {"along [101]": 0.44, "at 2° from [10−1]": 0.47, "along b": 0.54}, "electron_density_of_states_mass_mₑ": 0.47, "effective_density_of_conduction_states_at_300_K_per_cm3": 8e+18, "conduction_bottom_at": "Γ", "distance_to_the_next_conduction_band_eV": 1.85, "hole_mass_mₑ": 6.1, "hole_masses_by_direction_mₑ": {"at 3° from [101]": 2.8, "at 6° from [10−1]": 12, "along b": 19}, "hole_density_of_states_mass_mₑ": 11, "effective_density_of_valence_states_at_300_K_per_cm3": 8.5e+20, "valence_top_at": "zone-boundary point k = (0, 0, 0.5)", "distance_to_the_next_valence_band_eV": 0.01}, "ground_state": {"method": "r²SCAN", "program": "dft", "energy_above_hull_meV_per_atom": 0, "magnetic_order": "none"}, "run_times": {"this_property": ["r²SCAN single point with band energies, 5 runs (12 atoms, 36 k-points): from 14 s (bands at 64 k-points) to 19 s (bands at 299 k-points) on 16 vCPUs (Intel Xeon), summing to 79 s.", "r²SCAN single point with band energies (12 atoms, 36 k-points, bands at 5 k-points): 13 s on 4 vCPUs (Intel Xeon).", "BoltzTraP2, band interpolation and Boltzmann transport (12 atoms, 4 bands, 592 irreducible k-points): 19 s on 4 vCPUs (AMD EPYC).", "Together these used 23 vCPU-minutes."]}}